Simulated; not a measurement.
{"formula": "LaPdAl4Ge2", "space_group": "R-3m", "property": "electric field gradients and quadrupole couplings", "method": {"name": "r²SCAN", "program": "our DFT code", "known_error": "In our tests on 74 crystals, 83 quadrupole couplings of various elements lay typically 10% from the measured ones, and within 25% four times in five, though small ones can be far off."}, "notes": ["The gradients are for atoms at rest. Vzz is the tensor's principal value of largest size. A coupling is the size of eQVzz/h, for the isotope's tabulated quadrupole moment Q (Stone, IAEA, INDC(NDS)-0833, 2021). A site's number counts its element's sites in the structure's order.", "The gradient at Pd is what is left of large parts that cancel. In our repeats of gradients over 0.3 × 10²¹ V/m² that passed our other checks, our DFT code's and VASP's sizes differed by over a quarter at 3 of 36 sites of Pd and 12 of 55 of Pt."], "caution": "Some of these results are doubtful; see the notes after them.", "values": {"sites": {"La": {"Vzz_1e21_V_per_m2": 1.72, "asymmetry": 0.0, "isotope": "139La", "quadrupole_coupling_size_MHz": 8.58, "highest_NQR_line_MHz": 1.84}, "Pd": {"Vzz_1e21_V_per_m2": -1.77, "asymmetry": 0.0, "isotope": "105Pd", "quadrupole_coupling_size_MHz": 28.2, "highest_NQR_line_MHz": 8.45}, "Al1": {"Vzz_1e21_V_per_m2": 2.2, "asymmetry": 0.0, "Vzz_axis": "along c (towards a neighbouring Ge)", "isotope": "27Al", "quadrupole_coupling_size_MHz": 7.78, "highest_NQR_line_MHz": 2.34}, "Al2": {"Vzz_1e21_V_per_m2": -2.19, "asymmetry": 0.0, "Vzz_axis": "along c (towards a neighbouring Pd)", "isotope": "27Al", "quadrupole_coupling_size_MHz": 7.75, "highest_NQR_line_MHz": 2.33}, "Ge": {"Vzz_1e21_V_per_m2": -2.5, "asymmetry": 0.0, "isotope": "73Ge", "quadrupole_coupling_size_MHz": 11.9, "highest_NQR_line_MHz": 1.98}}}, "structure": {"cell": {"a": 4.196, "c": 32.165}, "sites": [["La", "3a", 0, 0, 0], ["Pd", "3b", 0, 0, 0.5], ["Al", "6c", 0, 0, 0.1903], ["Al", "6c", 0, 0, 0.4217], ["Ge", "6c", 0, 0, 0.2737]], "relaxed_in": "r²SCAN", "starting_structure": "a guess, made by putting other elements into another crystal's structure, and relaxing or resizing it with learned potentials"}, "ground_state": {"method": "r²SCAN", "program": "our DFT code", "energy_above_hull_meV_per_atom": 0, "magnetic_order": "none"}, "notes_on_the_results": {"notes": ["By Löwdin's projections, Al1's p orbital along the axis of Vzz holds 0.59 electrons, and the two across it 0.74 each on average; Al2's p orbital along the axis of Vzz holds 0.79 electrons, and the two across it 0.59 each on average. These counts move charge from anions to cations, so they compare only between sites with like neighbours, and to about 0.03 electron. In our tests an imbalance of under 0.2 electron followed the gradient poorly.", "At La, Pd and Ge, a coarser mesh of k-points may change the gradient by up to a quarter, or by 0.04 × 10²¹ V/m² where it is small."]}, "run_times": {"this_property": ["Our DFT code, r²SCAN single point with electric field gradients, 2 runs (8 atoms): 10 s (1,250 k-points) and 14 s (2,646 k-points) on 16 vCPUs (AMD EPYC).", "Our DFT code, r²SCAN single point (8 atoms, 675 k-points): 15 s on 4 vCPUs (AMD EPYC).", "Together these used 7.4 vCPU-minutes."]}}